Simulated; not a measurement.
{"formula": "La2Co2Si2C", "space_group": "C2/m", "property": "magnetic ordering temperature, exchange couplings and magnons", "method": {"name": "r²SCAN linear response, with a classical Monte Carlo", "program": "The DFT code and UppASD 6.0.2"}, "notes": ["The spins are turned slightly, with all the electrons free to relax, and the energy is mapped on E = −Σ J e·e over pairs of unit vectors, so a positive J favours parallel spins.", "The model leaves out anisotropy, which can hold a collinear order against a small gain.", "The Curie–Weiss temperature is much rougher than an ordering temperature, and can have the wrong sign where couplings compete.", "A coupling's neighbours are the number of such pairs that an atom of its first site has, on average.", "The remaining notes are on the crystal's structure and ground state.", "r²SCAN puts the magnetic metals Cr, Fe and Co too low in energy beside many of their compounds, so one that has been made can seem unstable, most of all where that element is among its competing phases.", "r²SCAN can give a metal moments that are too large, or that the real one lacks, and can choose the wrong order."], "caution": "Some of these results are doubtful; see the notes after them.", "values": {"neel_temperature_K": null, "mean_field_temperature_K": null, "curie_weiss_temperature_K": -21, "model_keeps_the_order": false, "magnon_bandwidth_meV": null, "mean_spins_with_what_they_induce_μB": {"Co": 0.57}, "chief_couplings": [{"pair": "Co–Co", "distance_Å": 2.95, "neighbours": 1, "spins": "opposed", "J_meV": 18.6}, {"pair": "Co–Co", "distance_Å": 2.95, "neighbours": 1, "spins": "parallel", "J_meV": 11.4}, {"pair": "Co–Co", "distance_Å": 3.55, "neighbours": 1, "spins": "opposed", "J_meV": -36.3}, {"pair": "Co–Co", "distance_Å": 3.98, "neighbours": 2, "spins": "opposed", "J_meV": -3.7}, {"pair": "Co–Co", "distance_Å": 5.33, "neighbours": 1, "spins": "parallel", "J_meV": 4.2}, {"pair": "Co–Co", "distance_Å": 5.33, "neighbours": 1, "spins": "parallel", "J_meV": 1.3}, {"pair": "Co–Co", "distance_Å": 5.84, "neighbours": 2, "spins": "opposed", "J_meV": 3.1}, {"pair": "Co–Co", "distance_Å": 5.84, "neighbours": 2, "spins": "parallel", "J_meV": -0.3}, {"pair": "Co–Co", "distance_Å": 7.1, "neighbours": 2, "spins": "opposed", "J_meV": -0.44}, {"pair": "Co–Co", "distance_Å": 7.1, "neighbours": 2, "spins": "parallel", "J_meV": 0.28}, {"pair": "Co–Co", "distance_Å": 7.56, "neighbours": 1, "spins": "parallel", "J_meV": 3.3}]}, "structure": {"cell": {"a": 10.983, "b": 3.981, "c": 7.098, "beta": 126.91}, "sites": [["La", "4i", 0.4406, 0, 0.6902], ["Co", "4i", 0.1847, 0, 0.0701], ["Si", "4i", 0.1921, 0, 0.7556], ["C", "2a", 0, 0, 0]], "relaxed_in": "r²SCAN", "starting_structure": "a calculated one from the Alexandria database"}, "ground_state": {"method": "r²SCAN", "program": "dft", "energy_above_hull_meV_per_atom": 9, "magnetic_order": "antiferromagnetic"}, "notes_on_the_results": {"notes": ["With all its spins parallel, the crystal lies 16 meV per spin above this order in r²SCAN, which is far less than in the model. So its spins don't follow the model, and none of these values can be relied on.", "In this calculation it is a metal.", "All of one atom's couplings add up to: Co +41.4 meV. In such a sum each counts as positive where it favours this order. The model fades them out between 12 and 24 Å, and each sum is of the faded ones, though the chief couplings are given whole. Pairs that the crystal's symmetry relates have different couplings in this order, which no Heisenberg model on a rigid lattice would give. The couplings are therefore averaged, and then add up to: Co +58.5 meV. In the model, parallel spins lie 32 meV per spin above this order, with the structure held.", "In the model this order is stable against every small turn, so no spiral, canting or other order lies lower. That is for the averaged couplings. With those that were calculated, a small turn lowers this order's energy markedly, so a canted state or another order may lie lower.", "In a classical Monte Carlo (UppASD) it orders at 83 K, against 226 K in mean field. Moments this small change their size as they turn, which the model leaves out, so the temperatures may be wrong by a factor of two or more. Couplings that oppose this order cancel 33% of those that favour it. The Monte Carlo's figure is sensitive to errors in that share.", "Magnons, by UppASD's linear spin-wave theory without anisotropy: their band is 273 meV wide, and long waves travel at 86 km/s in the fastest direction. The long waves' speed in the slowest direction couldn't be settled. The higher magnons would be broadened by the electrons' spin flips. The model holds these small moments at a fixed size, so its magnons may be far off.", "Since the couplings that were calculated leave this order far from stable, neither its ordering temperatures nor its magnons count as values.", "The response is on a k-mesh of 384 points, with a smearing of 0.1 eV.", "A metal's distant couplings converge slowly. In our test on 142 metals of up to 16 atoms, by the force theorem, a k-mesh 1.5 times as fine, with the couplings faded out by 36 Å, changed the mean-field temperature by a median 1%. It changed those stiffnesses and magnon speeds that we would give as values by a median 3%, and one in ten by over 14%, and it reversed the order's stability against small turns in 9 of the metals."]}, "run_times": {"this_property": ["r²SCAN single point (14 atoms, 80 k-points, spin-polarised, light settings): 11 s on 16 vCPUs (AMD EPYC).", "r²SCAN single point with exchange couplings (14 atoms, 384 k-points, spin-polarised): 11 min on 16 vCPUs (Intel Xeon).", "UppASD, classical Heisenberg Monte Carlo temperature scan with the model's ground state and spin waves (4 spins and 1,876 couplings per cell, supercells of some thousands of spins): 5.7 min on 2 vCPUs (AMD EPYC).", "Together these used 3.1 vCPU-hours."]}}